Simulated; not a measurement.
{"formula": "CaSc3Ni8", "space_group": "R3m", "property": "electric field gradients and quadrupole couplings", "method": {"name": "r²SCAN", "program": "our DFT code", "known_error": "In our tests on 74 crystals, 83 quadrupole couplings of various elements lay typically 10% from the measured ones, and within 25% four times in five, though small ones can be far off."}, "notes": ["The gradients are for atoms at rest. Vzz is the tensor's principal value of largest size. A coupling is the size of eQVzz/h, for the isotope's tabulated quadrupole moment Q (Stone, IAEA, INDC(NDS)-0833, 2021). A site's number counts its element's sites in the structure's order.", "The gradient at Ni1, Ni2, Ni3 and Ni4 is less sure than the known error says. In our repeats of gradients over 0.3 × 10²¹ V/m² that passed our other checks, our DFT code's and VASP's sizes differed by over a quarter at 17 of 48 sites of Ni and 12 of 44 of Ir, against 4% of all others."], "caution": "Some of these results are doubtful; see the notes after them.", "values": {"sites": {"Ca": {"Vzz_1e21_V_per_m2": -0.13, "asymmetry": 0.0, "isotope": "43Ca", "quadrupole_coupling_size_MHz": 0.126, "highest_NQR_line_MHz": 0.027}, "Sc1": {"Vzz_1e21_V_per_m2": 0.66, "asymmetry": 0.0, "Vzz_axis": "along c (towards a neighbouring Ca)", "isotope": "45Sc", "quadrupole_coupling_size_MHz": 3.51, "highest_NQR_line_MHz": 0.752}, "Sc2": {"Vzz_1e21_V_per_m2": -0.01}, "Sc3": {"Vzz_1e21_V_per_m2": -0.55, "asymmetry": 0.0, "Vzz_axis": "along c (towards a neighbouring Sc)", "isotope": "45Sc", "quadrupole_coupling_size_MHz": 2.93, "highest_NQR_line_MHz": 0.628}, "Ni1": {"Vzz_1e21_V_per_m2": -4.35, "asymmetry": 0.0, "isotope": "61Ni", "quadrupole_coupling_size_MHz": 17.1, "highest_NQR_line_MHz": 8.53}, "Ni2": {"Vzz_1e21_V_per_m2": -2.86, "asymmetry": 0.0, "isotope": "61Ni", "quadrupole_coupling_size_MHz": 11.2, "highest_NQR_line_MHz": 5.6}, "Ni3": {"Vzz_1e21_V_per_m2": -3.58, "asymmetry": 0.05, "isotope": "61Ni", "quadrupole_coupling_size_MHz": 14.0, "highest_NQR_line_MHz": 7.02}, "Ni4": {"Vzz_1e21_V_per_m2": -3.65, "asymmetry": 0.14, "isotope": "61Ni", "quadrupole_coupling_size_MHz": 14.3, "highest_NQR_line_MHz": 7.17}}}, "structure": {"cell": {"a": 4.885, "c": 23.943}, "sites": [["Ca", "3a", 0, 0, 0], ["Sc", "3a", 0, 0, 0.1257], ["Sc", "3a", 0, 0, 0.5004], ["Sc", "3a", 0, 0, 0.6243], ["Ni", "3a", 0, 0, 0.3126], ["Ni", "3a", 0, 0, 0.8128], ["Ni", "9b", 0.1653, 0.8347, 0.3984], ["Ni", "9b", 0.1684, 0.8316, 0.894]], "relaxed_in": "r²SCAN", "starting_structure": "a calculated one from the Alexandria database"}, "ground_state": {"method": "r²SCAN", "program": "our DFT code", "energy_above_hull_meV_per_atom": 20, "magnetic_order": "none"}, "notes_on_the_results": {"notes": ["At Ca, Ni1, Ni2, Ni3 and Ni4, a coarser mesh of k-points may change the gradient by up to a quarter, or by 0.04 × 10²¹ V/m² where it is small.", "At Sc2 the asymmetry comes out as 0.00, with Vzz along c (towards a neighbouring Sc), and 45Sc's coupling and highest NQR line as 0.061 and 0.013 MHz. Only Vzz is given as a value, and it shows only that the gradient is near zero, since in a metal so small a one may be mostly the k-mesh's noise."]}, "run_times": {"this_property": ["Our DFT code, r²SCAN single point with electric field gradients (12 atoms, 1,323 k-points): 32 s on 16 vCPUs (AMD EPYC).", "Our DFT code, r²SCAN single point with electric field gradients (12 atoms, 500 k-points): 36 s on 4 vCPUs (AMD EPYC).", "Together these used 11 vCPU-minutes."]}}